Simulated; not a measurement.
{"formula": "CaFe2Si4O12", "space_group": "C2", "property": "infrared spectrum", "method": {"name": "r²SCAN+U (U = 2.5 eV on Fe), from the harmonic vibrations at Γ and the Born charges, with those charges from Berry phases, and with the electronic permittivity in HSE06", "program": "dft", "known_error": "In our tests of r²SCAN on 200 measured infrared and Raman lines of 41 crystals, half of the frequencies were within 1.6% and nine in ten within 7%, soft ones worst, but no intensity was compared with a measurement; none of those tests was on a magnet."}, "notes": ["In our tests HSE06's electronic permittivity was 5% below the measured one in MnO, and 7 to 25% below PBEsol+U's in four oxides.", "By symmetry, the optical modes are 26A + 28B, seen in both Raman and infrared spectra.", "Only a few kinds of bond are examined in naming a mode's motion, so it may also stretch others.", "The lines are at their harmonic, transverse frequencies. Stability away from Γ wasn't calculated. Intensities are areas, averaged over directions and for a mole of the formula as it's written. A relative one has the largest as 100. Brackets give the direction of the field that is absorbed. Only the main shares of the kinetic energy are given.", "The remaining notes are on the crystal's structure and ground state.", "In our tests on oxides, the gap in r²SCAN with a U missed measured ones by 0.5 eV on average, and was about as often too wide as too narrow.", "r²SCAN+U can choose the wrong magnetic order, or give one to a crystal that really has none."], "caution": "Some of these results are doubtful; see the notes after them.", "structure": {"cell": {"a": 9.658, "b": 8.837, "c": 5.289, "beta": 107.18}, "sites": [["Ca", "2a", 0, -0.001, 0], ["Fe", "2a", 0, 0.5827, 0], ["Fe", "2b", 0, 0.7873, 0.5], ["Si", "4c", 0.2086, 0.2862, 0.0128], ["Si", "4c", 0.2093, 0.1079, 0.5212], ["O", "4c", 0.1142, 0.7794, 0.8913], ["O", "4c", 0.1155, 0.6247, 0.3808], ["O", "4c", 0.1357, 0.9442, 0.4399], ["O", "4c", 0.1453, 0.1783, 0.7508], ["O", "4c", 0.149, 0.4541, 0.9584], ["O", "4c", 0.1499, 0.2014, 0.2384]], "relaxed_in": "r²SCAN+U (U = 2.5 eV on Fe)", "starting_structure": "a calculated one from the Materials Project"}, "values": {"infrared_active_lines": 54, "strongest_line_cm-1": 884, "its_intensity_km_per_mol": 2446, "total_intensity_km_per_mol": 17089, "highest_polar_longitudinal_frequency_cm-1": 1164, "lines": [{"frequency_cm-1": 111, "symmetry": "B (⊥ b)", "relative_intensity": 3, "raman_active": true, "kinetic_energy": "Ca 65%, O 16%"}, {"frequency_cm-1": 139, "symmetry": "A (∥ b)", "relative_intensity": 0, "raman_active": true, "kinetic_energy": "O 75%, Si 21%"}, {"frequency_cm-1": 157, "symmetry": "B (⊥ b)", "relative_intensity": 0, "raman_active": true, "kinetic_energy": "O 60%, Fe 27%"}, {"frequency_cm-1": 163, "symmetry": "B (⊥ b)", "relative_intensity": 0, "raman_active": true, "kinetic_energy": "O 61%, Si 26%"}, {"frequency_cm-1": 177, "symmetry": "B (⊥ b)", "relative_intensity": 0, "raman_active": true, "kinetic_energy": "Fe 62%, O 30%"}, {"frequency_cm-1": 178, "symmetry": "A (∥ b)", "relative_intensity": 0, "raman_active": true, "kinetic_energy": "O 67%, Si 26%"}, {"frequency_cm-1": 183, "symmetry": "A (∥ b)", "relative_intensity": 0, "raman_active": true, "kinetic_energy": "O 33%, Si 23%, Fe 23%"}, {"frequency_cm-1": 201, "symmetry": "A (∥ b)", "relative_intensity": 6, "raman_active": true, "kinetic_energy": "O 49%, Fe 31%, Si 19%"}, {"frequency_cm-1": 214, "symmetry": "A (∥ b)", "relative_intensity": 1, "raman_active": true, "kinetic_energy": "Fe 56%, O 18%, Ca 18%"}, {"frequency_cm-1": 231, "symmetry": "B (⊥ b)", "relative_intensity": 1, "raman_active": true, "kinetic_energy": "O 40%, Ca 31%, Fe 28%"}, {"frequency_cm-1": 238, "symmetry": "B (⊥ b)", "relative_intensity": 8, "raman_active": true, "kinetic_energy": "O 54%, Fe 23%"}, {"frequency_cm-1": 254, "symmetry": "B (⊥ b)", "relative_intensity": 11, "raman_active": true, "kinetic_energy": "O 66%, Fe 24%"}, {"frequency_cm-1": 266, "symmetry": "B (⊥ b)", "relative_intensity": 5, "raman_active": true, "kinetic_energy": "Fe 45%, O 37%"}, {"frequency_cm-1": 278, "symmetry": "A (∥ b)", "relative_intensity": 6, "raman_active": true, "kinetic_energy": "O 58%, Ca 28%"}, {"frequency_cm-1": 280, "symmetry": "B (⊥ b)", "relative_intensity": 12, "raman_active": true, "kinetic_energy": "O 48%, Fe 40%"}, {"frequency_cm-1": 282, "symmetry": "A (∥ b)", "relative_intensity": 4, "raman_active": true, "kinetic_energy": "O 80%"}, {"frequency_cm-1": 304, "symmetry": "B (⊥ b)", "relative_intensity": 8, "raman_active": true, "kinetic_energy": "O 66%, Ca 15%"}, {"frequency_cm-1": 319, "symmetry": "B (⊥ b)", "relative_intensity": 13, "raman_active": true, "kinetic_energy": "O 69%"}, {"frequency_cm-1": 334, "symmetry": "A (∥ b)", "relative_intensity": 6, "raman_active": true, "kinetic_energy": "O 69%"}, {"frequency_cm-1": 341, "symmetry": "A (∥ b)", "relative_intensity": 0, "raman_active": true, "kinetic_energy": "O 90%"}, {"frequency_cm-1": 349, "symmetry": "B (⊥ b)", "relative_intensity": 0, "raman_active": true, "kinetic_energy": "O 82%"}, {"frequency_cm-1": 357, "symmetry": "A (∥ b)", "relative_intensity": 16, "raman_active": true, "kinetic_energy": "O 82%"}, {"frequency_cm-1": 359, "symmetry": "B (⊥ b)", "relative_intensity": 2, "raman_active": true, "kinetic_energy": "O 75%"}, {"frequency_cm-1": 366, "symmetry": "A (∥ b)", "relative_intensity": 2, "raman_active": true, "kinetic_energy": "O 79%, Si 16%"}, {"frequency_cm-1": 376, "symmetry": "B (⊥ b)", "relative_intensity": 9, "raman_active": true, "kinetic_energy": "O 79%"}, {"frequency_cm-1": 384, "symmetry": "A (∥ b)", "relative_intensity": 9, "raman_active": true, "kinetic_energy": "O 88%"}, {"frequency_cm-1": 405, "symmetry": "A (∥ b)", "relative_intensity": 0, "raman_active": true, "kinetic_energy": "O 78%, Si 20%"}, {"frequency_cm-1": 408, "symmetry": "B (⊥ b)", "relative_intensity": 5, "raman_active": true, "kinetic_energy": "O 81%"}, {"frequency_cm-1": 430, "symmetry": "B (⊥ b)", "relative_intensity": 54, "raman_active": true, "kinetic_energy": "O 64%, Si 27%"}, {"frequency_cm-1": 450, "symmetry": "A (∥ b)", "relative_intensity": 7, "raman_active": true, "kinetic_energy": "O 69%, Si 28%"}, {"frequency_cm-1": 473, "symmetry": "B (⊥ b)", "relative_intensity": 29, "raman_active": true, "kinetic_energy": "O 58%, Si 30%"}, {"frequency_cm-1": 491, "symmetry": "A (∥ b)", "relative_intensity": 13, "raman_active": true, "kinetic_energy": "O 73%, Si 26%"}, {"frequency_cm-1": 504, "symmetry": "A (∥ b)", "relative_intensity": 0, "raman_active": true, "kinetic_energy": "O 79%, Si 19%"}, {"frequency_cm-1": 516, "symmetry": "B (⊥ b)", "relative_intensity": 6, "raman_active": true, "kinetic_energy": "O 67%, Si 26%"}, {"frequency_cm-1": 533, "symmetry": "B (⊥ b)", "relative_intensity": 0, "raman_active": true, "kinetic_energy": "O 92%"}, {"frequency_cm-1": 545, "symmetry": "A (∥ b)", "relative_intensity": 11, "raman_active": true, "kinetic_energy": "O 63%, Si 31%"}, {"frequency_cm-1": 554, "symmetry": "A (∥ b)", "relative_intensity": 9, "raman_active": true, "kinetic_energy": "O 90%"}, {"frequency_cm-1": 569, "symmetry": "B (⊥ b)", "relative_intensity": 1, "raman_active": true, "kinetic_energy": "O 63%, Si 24%"}, {"frequency_cm-1": 641, "symmetry": "B (⊥ b)", "relative_intensity": 18, "raman_active": true, "kinetic_energy": "O 59%, Si 39%"}, {"frequency_cm-1": 678, "symmetry": "A (∥ b)", "relative_intensity": 0, "raman_active": true, "kinetic_energy": "O 65%, Si 35%"}, {"frequency_cm-1": 734, "symmetry": "A (∥ b)", "relative_intensity": 2, "raman_active": true, "kinetic_energy": "Si 84%, O 16%", "motion": "stretches Si–O"}, {"frequency_cm-1": 759, "symmetry": "B (⊥ b)", "relative_intensity": 1, "raman_active": true, "kinetic_energy": "Si 81%, O 18%", "motion": "stretches Si–O"}, {"frequency_cm-1": 853, "symmetry": "A (∥ b)", "relative_intensity": 11, "raman_active": true, "kinetic_energy": "O 76%, Si 24%", "motion": "stretches Si–O"}, {"frequency_cm-1": 858, "symmetry": "B (⊥ b)", "relative_intensity": 19, "raman_active": true, "kinetic_energy": "O 76%, Si 24%", "motion": "stretches Si–O"}, {"frequency_cm-1": 884, "symmetry": "B (⊥ b)", "relative_intensity": 100, "raman_active": true, "kinetic_energy": "O 66%, Si 34%", "motion": "stretches Si–O"}, {"frequency_cm-1": 951, "symmetry": "B (⊥ b)", "relative_intensity": 63, "raman_active": true, "kinetic_energy": "O 66%, Si 34%", "motion": "stretches Si–O"}, {"frequency_cm-1": 952, "symmetry": "A (∥ b)", "relative_intensity": 15, "raman_active": true, "kinetic_energy": "O 64%, Si 36%", "motion": "stretches Si–O"}, {"frequency_cm-1": 960, "symmetry": "A (∥ b)", "relative_intensity": 2, "raman_active": true, "kinetic_energy": "O 69%, Si 31%", "motion": "stretches Si–O"}, {"frequency_cm-1": 968, "symmetry": "B (⊥ b)", "relative_intensity": 64, "raman_active": true, "kinetic_energy": "O 68%, Si 32%", "motion": "stretches Si–O"}, {"frequency_cm-1": 979, "symmetry": "A (∥ b)", "relative_intensity": 37, "raman_active": true, "kinetic_energy": "O 70%, Si 30%", "motion": "stretches Si–O"}, {"frequency_cm-1": 1023, "symmetry": "B (⊥ b)", "relative_intensity": 18, "raman_active": true, "kinetic_energy": "O 74%, Si 26%", "motion": "stretches Si–O"}, {"frequency_cm-1": 1031, "symmetry": "A (∥ b)", "relative_intensity": 2, "raman_active": true, "kinetic_energy": "O 90%", "motion": "stretches Si–O"}, {"frequency_cm-1": 1045, "symmetry": "B (⊥ b)", "relative_intensity": 4, "raman_active": true, "kinetic_energy": "O 80%, Si 20%", "motion": "stretches Si–O"}, {"frequency_cm-1": 1054, "symmetry": "A (∥ b)", "relative_intensity": 80, "raman_active": true, "kinetic_energy": "O 68%, Si 32%", "motion": "stretches Si–O"}]}, "ground_state": {"method": "r²SCAN+U", "program": "dft", "energy_above_hull_meV_per_atom": 21, "magnetic_order": "antiferromagnetic"}, "notes_on_the_results": {"notes": ["The second strongest line, at 1054 cm⁻¹, is 80% as strong as the strongest, so a small error could make them change places.", "The Born charges, as means over directions and each element's atoms, are 2.42 for Ca, 3.55 for Fe, 3.56 for Si and −1.98 for O. A line's dipole needn't follow from the mean Born charges, since their principal values run from 2.82 to 4.32 for Si and from −3.48 to −1.06 for O."]}, "run_times": {"this_property": ["r²SCAN+U finite-difference Γ-point phonons with their ground state (38 atoms, 45 k-points, spin-polarised): 50 min on 16 vCPUs (Intel Xeon).", "r²SCAN+U single point with Berry-phase polarisation, 58 runs (38 atoms, 72 k-points, spin-polarised): 19 s to 3.0 min each on 16 vCPUs, summing to 67 min.", "HSE06 single point (38 atoms, 12 k-points, spin-polarised): 55 s on 16 vCPUs (Intel Xeon).", "HSE06 DFPT permittivity and Born charges with their ground state (38 atoms, 12 k-points, further k-points of its own for the field's response, spin-polarised): 7.6 min on 32 vCPUs (Intel Xeon).", "Together these used 35 vCPU-hours."]}}